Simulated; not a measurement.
{"formula": "Mg7Pd2Ga2", "space_group": "C2/m", "property": "optical response and colour of a metal", "method": {"name": "r²SCAN", "program": "dft", "known_error": "In our tests on 21 metals, its reflectance near 633 nm missed the measured one by 4 percentage points in the median, but by 19 to 28 in copper, TiN and AuAl₂, and in an earlier test by 38 in VN."}, "notes": ["The spectrum is that of independent particles, without local fields or spin–orbit coupling. The free electrons' damping isn't calculated, but taken as 0.1 eV. The transitions between bands are smeared by 0.1 eV, and their lifetimes, which would smooth peaks and dips, are left out.", "A reflectance is a flat surface's at normal incidence, and the colour is that of its mirror reflection in daylight. They and ε are means over polarisations. The film is free-standing and has that mean ε, and the sunlight is AM1.5G. The sphere is far smaller than the wavelength, and a value for a range is a mean over photon energy.", "The lowest plasmon is taken as the first energy at which ε₁ rises through zero with an ε₂ under 2, or under 5 if that zero is sharp. The strongest peak of energy loss can lie far higher. Over 8 eV ε₁ often grazes zero, so the plasmon can be many eV wide, and another zero could have counted. Its energy hasn't been tested against measurement."], "values": {"unscreened_plasma_energy_of_free_electrons_eV": 5.31, "least_unscreened_plasma_energy_over_polarisations_eV": 4.8, "polarisation_of_plasmon_and_onset": "in the direction in which the crystal conducts best", "lowest_plasmon_eV": 12.53, "interband_onset_eV": null, "reflectance_percent": {"450 nm": 72, "550 nm": 71, "633 nm": 71, "650 nm": 71}, "permittivity_at_633_nm": {"ε1": -16, "ε2": 24}, "interband_ε2": {"0.5 eV": 81, "0.75 eV": 59, "1 eV": 43, "1.25 eV": 37, "1.5 eV": 37, "2 eV": 23, "3 eV": 8.7, "5 eV": 3.3}, "plasmonic_quality_−ε1/ε2_at_633_nm": 0.64, "colour_CIELAB": {"L*": 88, "a*": -1, "b*": -1, "C*": 1}, "sunlight_absorbed_by_an_opaque_piece_percent": 28, "daylight_through_a_10_nm_film_percent": 18, "width_of_hyperbolic_range_eV": 0.0, "absorption_of_a_small_sphere_in_water_um2_per_um3": {"400 to 700 nm": 12, "700 to 1350 nm": 3.4}, "mean_interband_ε2_from_800_to_2500_nm": 48}, "structure": {"cell": {"a": 7.18, "b": 8.236, "c": 7.13, "beta": 106.31}, "sites": [["Mg", "2a", 0, 0, 0], ["Mg", "4i", 0.1673, 0, 0.4286], ["Mg", "8j", 0.2023, 0.3133, 0.1785], ["Pd", "4i", 0.3828, 0, 0.1763], ["Ga", "4h", 0, 0.3071, 0.5]], "relaxed_in": "r²SCAN", "starting_structure": "a calculated one from the Alexandria database"}, "ground_state": {"method": "r²SCAN", "program": "dft", "energy_above_hull_meV_per_atom": 5, "magnetic_order": "none"}, "notes_on_the_results": {"notes": ["The free electrons' plasma energy is 5.31 eV (5.6 along b, 5.5 at 47° from a and 4.8 at 31° from c). The plasmon is given for light polarised in the direction in which the crystal conducts best. With the transitions between bands, the lowest plasmon lies at 12.53 eV, where that polarisation's ε₁ rises through zero and ε₂, with the free electrons' part, is 0.57.", "For light polarised in the direction in which the crystal conducts best, the ε₂ of the transitions between bands is already over 1 at 0.3 eV, the lowest energy that is looked at, so no onset is given. A clear window, in which it stays under 1 just above the plasmon, is looked for only where the plasmon lies under 5 eV.", "At 633 nm, depending on the polarisation, the reflectance runs from 68 to 73%, a contrast of 5 points.", "The absorption of a small sphere of it in water has no strong, clear peak between 0.5 and 5 eV, but rises to 157 μm² per μm³ by 5 eV. The sphere's plasmon needs ε₁ near −3.5 and a small ε₂."]}, "run_times": {"this_property": ["r²SCAN single point with independent-particle optics (11 atoms, 288 k-points, 70 empty bands, k·p interpolation between the k-points): 32 min on 16 vCPUs (AMD EPYC)."]}}